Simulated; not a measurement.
{"formula": "SrCa5Au6", "space_group": "Cmmm", "property": "Bader charges", "method": {"name": "r²SCAN, with Bader's analysis of the density", "program": "our DFT code", "known_error": "In our tests on over 100 crystals, our DFT code's and VASP's mean charges of an element differed by 0.01 e in the median, and by about 0.3 e at most, in perchlorates, where our DFT code's match a calculation with all the electrons."}, "notes": ["A Bader charge is not an oxidation state: in a salt it's usually smaller, and in an alloy it also counts how the atoms share the space.", "Our own script averages the atoms' charges, and gives any maximum of the density on a bond between two like atoms of a non-metal or metalloid to those atoms.", "Electrons between the atoms, as in an electride, count as an atom's unless the density has a maximum there.", "The values leave out spin–orbit coupling."], "values": {"mean_charges_e": {"Sr": 1.34, "Ca": 1.39, "Au": -1.38}, "mean_basin_volumes_Å3": {"Sr": 18.5, "Ca": 13.9, "Au": 33.6}}, "structure": {"cell": {"a": 5.155, "b": 15.463, "c": 7.265}, "sites": [["Sr", "2a", 0, 0, 0], ["Ca", "2d", 0, 0, 0.5], ["Ca", "4i", 0, 0.3322, 0], ["Ca", "4j", 0, 0.3334, 0.5], ["Au", "4l", 0, 0.5, 0.2648], ["Au", "8n", 0, 0.1711, 0.2559]], "relaxed_in": "r²SCAN", "starting_structure": "a calculated one from the Alexandria database"}, "ground_state": {"method": "r²SCAN", "program": "our DFT code", "energy_above_hull_meV_per_atom": 49, "magnetic_order": "none"}, "run_times": {"this_property": ["Our DFT code, r²SCAN single point with Bader charges (12 atoms, 320 k-points): 14 s on 16 vCPUs (AMD EPYC)."]}}